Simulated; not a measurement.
{"material": "Hf0.5Zr0.5O2 with Sm on 12.5% of the cation sites and compensating vacancies on 3.12% of the O sites, stress-free", "series": ["Hf0.5Zr0.5O2 with 4 X on cation sites and 2 anion vacancies, in a cell of 32 formula units, stress-free: the element X changes", "Hf0.5Zr0.5O2 with 2n Sm on cation sites and n anion vacancies, in a cell of 32 formula units, stress-free: the number n changes", "Fluorite oxides with 4 Sm on cation sites and 2 anion vacancies, in a cell of 32 formula units, stress-free: the host changes"], "method": "Plane-wave PAW DFT in our DFT code, with static nuclei, in a neutral periodic cell of 32 formula units, Hf14Zr14Sm4O62. Structures were searched with the learned potential PET-MAD, which also proposed the steps, and relaxed on r²SCAN+rVV10's forces at the k-point (¼, ¼, ¼). Values in r²SCAN, PBEsol and LDA are each relaxed again in that functional, on its own lattice, and HSE06's are single points on the r²SCAN+rVV10 structures. Energies, gaps and charges are taken on four k-points that include Γ, after a search for lower electronic states, which also tries spin in the main method, and in the others if the gap is narrow. A gap is between the last filled and the first empty level there, a defect's included. The smooth cutoff is centred at 570 eV, or 510 eV in HSE06. The cell's edges are free and its angles held. The polar phase's long axis is a, its polar and spacer layers alternate along b, and its polar axis is c. Space groups are those of the pure oxides. The starting state was tested for a plateau by relaxing its atoms further, towards 0.001 eV/Å, and then its cell if they moved, and any fall of over 0.5 meV per formula unit was kept. The reversed states and any minimum on a route weren't tested so. The cations are in one fixed quasi-random arrangement. The 4f shell of Sm is held in the core. Coordinations are Hoppe's effective ones, with their weighted bond lengths. The dopants' and vacancies' sites aren't searched again in the reversed state, so it can differ in energy. Uniform reversal is a climbing elastic band on which the rows of anions along c are held in step, as is the ions' net shift along a and b. The atoms are otherwise free. A barrier is its top over the starting state. That top wasn't tested for a second unstable direction, so a lower way may lie beside it. The polarisation is half the charge that a reversal moves along c, by Berry phases. Those phases, and the images' and the reversed state's energies, are at (¼, ¼, ¼). The steepest slope is the field along c at which the band's own path would run downhill throughout. Nothing is relaxed in a field, so it only estimates the intrinsic coercive field. Real films switch by nuclei and moving walls, at lower fields.", "known_errors": ["The checks against measurements give mean differences, for r²SCAN+rVV10 unless another method is named. Our marks were set beforehand. A value's is in brackets, and changes between compositions or stresses have to be within 50% of their size, with 80% going the right way.", "The polarisation by the tetragonal route, against spontaneous ones inferred from Y-doped HfO2 films: 12% off on 3 values (mark 20%). This met our marks.", "That polarisation, against √3 times the remanent one of (111) HfO2 films with Ce, Y or Zr: 2.1 times as large on 5 values (mark 20%); the changes are 46% off; 2 of 2 go the right way. This missed our marks. A remanent value counts only the part of a film that is polar and switches.", "The steepest slope of a uniform reversal's energy against its polarisation, on the route where it's least, against the coercive fields along c of (111) HfO2 films with Ce, Y or Zr: 7.7 times as large on 5 values (mark 50%). This missed our marks. Films switch by nuclei and moving walls.", "Barriers have no measured values. Other dopants weren't checked, nor the effects of vacancies or strain.", "VASP's r²SCAN+rVV10 differs by 4% on 22 barriers (of 74 meV per formula unit on average).", "In undoped crystals, on 24 barriers (of 106 meV per formula unit on average), the differences from the RPA are 5% for r²SCAN+rVV10, 7% for r²SCAN, 5% for PBEsol, 9% for LDA and 12% for HSE06.", "The free path is searched twice, the second time harder, and the lower sound one is kept. ", "Our DFT code warns that the Berry phases' mesh is coarse, but 2×2×4 k-points changed 15 polarisations by 0.3% at most.", "Another quasi-random arrangement of the dopants changed 48 uniform barriers by 11% on average, and 37 meV per formula unit at most."], "doubts": ["Some of these results are doubtful; see the notes after them."], "starting_state": {"r²SCAN+rVV10": {"a_b_c_A": [5.229, 5.11, 5.145], "volume_per_cation_site_A3": 34.37, "by_element": {"Sm": {"coordination": 7.2, "bond_A": 2.361, "bader_charge_e": 2.21}, "Hf": {"coordination": 6.5, "bond_A": 2.129, "bader_charge_e": 2.72}, "Zr": {"coordination": 6.6, "bond_A": 2.146, "bader_charge_e": 2.69}, "O": {"coordination": 3.4, "bond_A": 2.153, "bader_charge_e": -1.36}}, "mean_anion_shifts_from_fluorite_A": {"tetragonal_along_a": 0.254, "polar_along_c": 0.176, "antipolar_along_c": 0.162}}, "gap_eV": {"r²SCAN+rVV10": 4.18, "HSE06": 5.29}}, "uniform_reversal": {"by the tetragonal structure": {"motion": "The threefold oxygens go back through their fluorite sites, and the same layers end polar.", "no_band_to_a_reversed_state": "In r²SCAN+rVV10 the reversed state relaxed to a structure nearer to the tetragonal phase. It ended 0.33 Å rms from the pure tetragonal phase, with 2 atoms over 0.7 Å from its sites, and 16% of the way to the antipolar phase.", "r²SCAN+rVV10": {"tetragonal_minimum": "a distorted one, in which only 57% of the Hf and Zr that could have eight bonds keep them", "anions'_mean_travel_against_the_cations_A": 0.128, "effective_charge_of_an_anion_over_that_travel_e": -1.98, "images": {"charge_switched_uC_per_cm2": [0.0, 4.0, 9.3, 13.1, 17.6, 21.3, 23.0], "energy_meV_per_formula_unit": [0.0, 4.8, 10.1, 7.6, -0.8, -10.9, -15.0], "largest_force_left_eV_per_A": 0.04}}, "top": {"r²SCAN+rVV10": {"a_b_c_A": [5.203, 5.12, 5.151], "volume_per_cation_site_A3": 34.3, "by_element": {"Sm": {"coordination": 7.5, "bond_A": 2.366, "bader_charge_e": 2.21}, "Hf": {"coordination": 6.3, "bond_A": 2.119, "bader_charge_e": 2.72}, "Zr": {"coordination": 6.6, "bond_A": 2.151, "bader_charge_e": 2.69}, "O": {"coordination": 3.3, "bond_A": 2.153, "bader_charge_e": -1.36}}, "mean_anion_shifts_from_fluorite_A": {"tetragonal_along_a": 0.215, "polar_along_c": 0.118, "antipolar_along_c": 0.081}}, "gap_eV": {"r²SCAN+rVV10": 4.28, "HSE06": 5.39}}}, "with the layers changing roles": {"motion": "The spacer layers turn polar as the polar ones turn into spacers. Halfway is the Pbcn structure, or the tetragonal one where the antipolar shift vanishes.", "no_band_to_a_reversed_state": "In r²SCAN+rVV10 the reversed state relaxed to a structure nearer to the cubic phase. It ended 0.28 Å rms from the pure cubic phase, with 1 atom over 0.7 Å from its sites, and 14% of the way to the monoclinic phase."}, "across the cation planes": {"motion": "The threefold oxygens go on through a plane of cations, by the Pbcm structure. That moves charge the opposite way to the other two routes.", "no_band_to_a_reversed_state": "In r²SCAN+rVV10 the reversed state relaxed to a structure nearer to the tetragonal phase. It ended 0.34 Å rms from the pure tetragonal phase, with 3 atoms over 0.7 Å from its sites, and 20% of the way to the polar phase."}}, "notes_on_the_results": {"doubts": ["The cell that is listed as the polar phase is strongly distorted, and lies 40% of the way to the tetragonal phase. The other energies count from it."]}, "run_times": ["tighter r²SCAN+rVV10 relaxations of the phases in our DFT code, 12 runs (94 atoms): 60 to 164 s each on 8 vCPUs (AMD EPYC, Intel Xeon).", "one route's r²SCAN+rVV10 relaxations and elastic bands in our DFT code, with starts and steps from PET-MAD, 3 runs (94 atoms): 918 to 1,548 s each on 8 vCPUs (AMD EPYC).", "r²SCAN+rVV10 single points in our DFT code, with a search for lower electronic states and Bader charges (94 atoms): 721 s on 16 vCPUs (AMD EPYC).", "the phases, bands and saddle relaxed again in r²SCAN, in our DFT code, with steps from PET-MAD (94 atoms): 339 s on 8 vCPUs (AMD EPYC).", "tighter r²SCAN relaxations of the phases in our DFT code (94 atoms): 816 s on 8 vCPUs (Intel Xeon).", "r²SCAN single points in our DFT code, with a search for lower electronic states (94 atoms): 265 s on 16 vCPUs (AMD EPYC).", "the phases, bands and saddle relaxed again in PBEsol, in our DFT code, with steps from PET-MAD (94 atoms): 243 s on 8 vCPUs (AMD EPYC).", "tighter PBEsol relaxations of the phases in our DFT code (94 atoms): 217 s on 8 vCPUs (Intel Xeon).", "PBEsol single points in our DFT code, with a search for lower electronic states (94 atoms): 147 s on 16 vCPUs (AMD EPYC).", "the phases, bands and saddle relaxed again in LDA, in our DFT code, with steps from PET-MAD (94 atoms): 256 s on 8 vCPUs (AMD EPYC).", "tighter LDA relaxations of the phases in our DFT code (94 atoms): 572 s on 8 vCPUs (Intel Xeon).", "LDA single points in our DFT code, with a search for lower electronic states (94 atoms): 154 s on 16 vCPUs (AMD EPYC).", "HSE06 single points in our DFT code, with a search for lower electronic states (94 atoms): 48 s on one H200.", "r²SCAN+rVV10 single points in our DFT code, with a search for lower electronic states and Berry phases (94 atoms): 310 s on 16 vCPUs (AMD EPYC).", "r²SCAN+rVV10 single points in our DFT code, with a search for lower electronic states, 2 runs (94 atoms): 139 to 166 s each on 16 vCPUs (AMD EPYC)."]}